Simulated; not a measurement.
{"formula": "RbPbPdF6", "space_group": "Imma", "property": "Bader charges", "method": {"name": "r²SCAN, with Bader's analysis of the density", "program": "our DFT code", "known_error": "In our tests on over 100 crystals, our DFT code's and VASP's mean charges of an element differed by 0.01 e in the median, and by about 0.3 e at most, in perchlorates, where our DFT code's match a calculation with all the electrons."}, "notes": ["Sites are numbered by element in the order of the structure's list, and are given only where an element's atoms differ by 0.05 e or more.", "A Bader charge is not an oxidation state: in a salt it's usually smaller, and in an alloy it also counts how the atoms share the space.", "Our own script averages the atoms' charges, and gives any maximum of the density on a bond between two like atoms of a non-metal or metalloid to those atoms.", "The values leave out spin–orbit coupling.", "The remaining notes are on the crystal's structure and ground state.", "r²SCAN can choose the wrong magnetic order, or give one to a crystal that really has none."], "caution": "The crystal's structure or ground state is in some doubt; see the notes after the results.", "structure": {"cell": {"a": 7.856, "b": 8, "c": 10.213}, "sites": [["Rb", "4e", 0, 0.25, 0.6605], ["Pb", "4c", 0.25, 0.25, 0.25], ["Pd", "4a", 0, 0, 0], ["F", "4e", 0, 0.25, 0.0755], ["F", "4e", 0, 0.25, 0.3844], ["F", "16j", 0.1753, 0.0361, 0.8667]], "relaxed_in": "r²SCAN", "starting_structure": "a calculated one from the Alexandria database"}, "values": {"mean_charges_e": {"Rb": 0.93, "Pb": 1.62, "Pd": 1.59, "F": -0.69}, "charges_of_unlike_sites_e": {"F1": -0.69, "F2": -0.81, "F3": -0.66}, "mean_basin_volumes_Å3": {"Rb": 28.0, "Pb": 21.4, "Pd": 12.4, "F": 15.9}}, "ground_state": {"method": "r²SCAN", "program": "our DFT code", "energy_above_hull_meV_per_atom": 37, "magnetic_order": "antiferromagnetic"}, "notes_on_the_results": {"notes": ["The remaining notes are on the crystal's structure and ground state.", "Without a U, the gap in r²SCAN of a compound with moments on an open d shell can be several times too narrow."]}, "run_times": {"this_property": ["Our DFT code, r²SCAN single point with Bader charges (36 atoms, 72 k-points, spin-polarised): 70 s on 16 vCPUs (Intel Xeon)."]}}